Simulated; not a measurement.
{"formula": "SrCa2SiO", "space_group": "P4/mmm", "property": "optical response and colour of a metal", "method": {"name": "r²SCAN", "program": "dft", "known_error": "In our tests on 21 metals, its reflectance near 633 nm missed the measured one by 4 percentage points in the median, but by 19 to 28 in copper, TiN and AuAl₂, and in an earlier test by 38 in VN."}, "notes": ["The spectrum is that of independent particles, without local fields or spin–orbit coupling. The free electrons' damping isn't calculated, but taken as 0.1 eV. The transitions between bands are smeared by 0.1 eV, and their lifetimes, which would smooth peaks and dips, are left out.", "A reflectance is a flat surface's at normal incidence, and the colour is that of its mirror reflection in daylight. They and ε are means over polarisations. The film is free-standing and has that mean ε, and the sunlight is AM1.5G. The sphere is far smaller than the wavelength, and a value for a range is a mean over photon energy."], "caution": "Some of these results are doubtful; see the notes after them.", "values": {"unscreened_plasma_energy_of_free_electrons_eV": null, "polarisation_of_plasmon_and_onset": "none, as they are those of the mean ε", "lowest_plasmon_eV": null, "interband_onset_eV": null, "reflectance_percent": {"450 nm": 36, "550 nm": 33, "633 nm": 33, "650 nm": 33}, "permittivity_at_633_nm": {"ε1": 8.5, "ε2": 8.0}, "interband_ε2": {"0.5 eV": 6.1, "0.75 eV": 6.5, "1 eV": 6.7, "1.25 eV": 7.1, "1.5 eV": 7.5, "2 eV": 8.0, "3 eV": 10, "5 eV": 4.5}, "colour_CIELAB": {"L*": 65, "a*": 1, "b*": -3, "C*": 3}, "sunlight_absorbed_by_an_opaque_piece_percent": 66, "daylight_through_a_10_nm_film_percent": 43, "width_of_hyperbolic_range_eV": 0.0, "absorption_of_a_small_sphere_in_water_um2_per_um3": {"400 to 700 nm": 12, "700 to 1350 nm": 4.3}, "mean_interband_ε2_from_800_to_2500_nm": 6.8}, "structure": {"cell": {"a": 4.755, "c": 4.947}, "sites": [["Sr", "1a", 0, 0, 0], ["Ca", "2e", 0, 0.5, 0.5], ["Si", "1c", 0.5, 0.5, 0], ["O", "1b", 0, 0, 0.5]], "relaxed_in": "r²SCAN", "starting_structure": "a calculated one from the Alexandria database"}, "ground_state": {"method": "r²SCAN", "program": "dft", "energy_above_hull_meV_per_atom": 60, "magnetic_order": "none"}, "notes_on_the_results": {"notes": ["In this method it is a semimetal, whose few free carriers depend on how the Fermi level is smeared. Their plasma energy comes out about 0.3 eV (0.3 across c and 0.2 along c), which is too rough to count as a value, and the plasmon gets none either.", "Up to 8 eV, the mean ε₂ of the transitions between bands has a local peak of 11 at 3.4 eV. It is already over 1 at 0.3 eV, the lowest energy that is looked at, so no onset is given.", "At 633 nm, depending on the polarisation, it reflects 32% across c and 35% along c, a contrast of 3 points.", "The absorption of a small sphere of it in water has no strong, clear peak between 0.5 and 5 eV, but rises to 93 μm² per μm³ by 5 eV. The sphere's plasmon needs ε₁ near −3.5 and a small ε₂.", "From 3.28 eV to 3.63 eV, ε₁ is negative for one polarisation and positive for another, and that is the widest of several such stretches. But to count as hyperbolic it has to be larger in size than ε₂ in both, and no such range is 0.05 eV wide. Within that stretch it comes nearest at 3.52 eV, where ε is 2.9 + 13i across c and −2.0 + 9.2i along c.", "The remaining notes are on the crystal's structure and ground state.", "The ground state's bands, in r²SCAN, touch or overlap only slightly, and that functional can close a real gap."]}, "run_times": {"this_property": ["r²SCAN single point with independent-particle optics (5 atoms, 588 k-points, 294-point k-mesh for the optics, 68 bands, k·p interpolation between the k-points): 28 s on 4 vCPUs (AMD EPYC)."]}}